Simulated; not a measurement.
{"material": "amorphous SiO₂/largely crystalline HfO₂ with an oxide layer of 50% La and 50% Zr", "family": "dipole layers between amorphous silica and largely crystalline hafnia", "design": {"dopant": "Zr", "codopant": "La", "share": 50}, "added_cations_1e14_per_cm2": {"La": 3.63, "Zr": 3.63}, "method": "Learned potentials made this structure. NEP89 quenched the two films, and PET-MAD relaxed them, and then, with every mass set to 25 u, melted the middle of the stack at 5000 K, held it at 3200 K for 4.5 ps, cooled it to 1400 K in 9 ps and then to 100 K, and relaxed it. r²SCAN at 500 eV (PAW, Γ point, dipole correction) then relaxed it for up to 12 steps, towards 0.12 eV/Å. Atoms tagged 0 stayed where the potentials put them, and those tagged 2 moved as one body. The undoped stacks' and crystalline oxides' values were calculated beforehand in the DFT code, with the same PAW files. A threshold shift is the vacuum step of a blank, which is the same stack with a layer of HfO₂, less this stack's.", "check_against_measurements": "This method missed its check: for six elements, differences between mean shifts were 0.32 V off, where 0.25 was allowed and predicting no change gives 0.44. That supports a large change's direction, and not its size. The other quantities are unchecked. No measured shift was compared for Zr.", "limits": "There is no silicon channel, gate metal or fixed charge, and the layer was put at the interface by hand. The potentials have no explicit long-range electrostatics. PET-MAD's energies favour large dipoles more than r²SCAN's do, so it probably exaggerates differences between layers. The slab's free faces can set its gap. The melt's height is fixed by an assumed volume for each oxide, which the added thickness mostly repeats.", "note": "This is one small glass. Its step scatters from glass to glass by 0.6 to 1.2 V, depending on the layer, so only the mean of many is a prediction. A state's shares are as the DFT code divides it among the atoms, and another division would give other shares.", "zero_of_the_shifts": "The blank only adds HfO₂ to HfO₂, which should shift nothing, yet its vacuum step lies 0.26 ± 0.05 V from that of the stack with no layer, for an unknown cause. So the zero of these shifts is unsure by about that much, and those from the blank were mostly more negative than the measured ones.", "threshold_shift_of_all_cells_V": {"mean": -0.437, "standard_error": 0.067, "cells": 128, "mean_from_the_stack_with_no_layer": -0.173}, "r2SCAN": {"vacuum_step_hafnia_less_silica_eV": -1.03, "slab_gap_eV": 4.35, "highest_filled_state_shares": {"Si": 0.0, "O": 0.93, "Hf": 0.03, "Zr": 0.02, "La": 0.02}, "lowest_empty_state_shares": {"Si": 0.0, "O": 0.39, "Hf": 0.61, "Zr": 0.0, "La": 0.0}, "threshold_shift_V": -0.389, "largest_force_left_eV_per_angstrom": 0.09, "dopants": {"La": {"effective_coordination_number": 5.62, "oxygen_bond_angstrom": 2.445, "share_of_its_oxygens_on_Si": 0.63, "share_of_its_oxygens_on_Hf": 0.32}, "Zr": {"effective_coordination_number": 4.78, "oxygen_bond_angstrom": 2.042, "share_of_its_oxygens_on_Si": 0.47, "share_of_its_oxygens_on_Hf": 0.42}}, "Si_O_Si_bridges": 40, "oxygens_on_one_Si": 16, "O_O_bonds": 0}, "structure_from_the_learned_potentials": {"cell_angstrom": [10.5, 10.5, 29.0], "elements": "Si O O Si Si Si Si O O Si Si O Si O O O O O O Si O O Si O O O O Si O Si O Si O O O O O O Si O O O Si O Si O Si Si O Si O Si Si O O Si O O O O O O O Si O Si O O O O O O O O O Hf Hf Hf O O O Hf O Hf O Hf O Hf Hf Hf O O O Hf O O Hf Hf O O Hf Hf O O O Hf O O Hf O O Hf O O O O O Hf Hf O O Hf O O Hf O O Hf Hf O O O O O O O O O O O Hf O O O O Zr O O Zr O O Zr La O O O O Zr La O O La O O O La", "tags": "0001100000110101011101100110010111110111010011111000110111100100101010101212122222122221221121121121212111221112112121221122122221112112112111221111111111111111111111", "positions_angstrom": [[0.76, 0.581, 5.694], [4.452, 4.374, 7.86], [8.65, 3.185, 6.583], [1.735, 7.087, 11.418], [9.193, 4.587, 10.364], [4.683, 7.5, 6.393], [5.706, 1.906, 5.786], [0.191, 9.733, 6.401], [2.17, 0.05, 5.041], [8.631, 1.666, 5.994], [7.341, 6.905, 10.525], [2.358, 7.95, 12.645], [9.533, 9.768, 7.543], [10.381, 4.257, 14.295], [4.379, 6.017, 5.78], [0.489, 7.884, 10.734], [1.183, 1.844, 6.619], [9.518, 0.918, 12.746], [10.393, 4.011, 11.252], [7.38, 3.989, 12.53], [5.341, 3.475, 5.522], [5.788, 10.297, 9.15], [9.411, 5.565, 14.254], [3.704, 10.429, 7.296], [3.813, 7.754, 7.749], [5.586, 10.487, 11.7], [1.686, 5.667, 12.128], [9.352, 4.511, 7.187], [2.787, 3.875, 5.883], [4.718, 8.161, 15.14], [4.206, 8.718, 5.403], [8.406, 1.264, 13.847], [10.195, 9.822, 9.005], [10.28, 6.948, 14.216], [8.768, 1.254, 15.421], [7.865, 3.798, 10.978], [7.197, 1.58, 5.244], [6.257, 6.261, 11.472], [3.569, 3.496, 8.972], [8.813, 6.182, 10.594], [8.646, 0.603, 7.236], [3.673, 4.041, 10.46], [1.56, 3.396, 6.83], [2.054, 3.38, 8.376], [3.396, 8.023, 9.288], [3.132, 3.799, 13.482], [0.811, 9.323, 10.033], [5.593, 10.412, 13.357], [2.263, 9.198, 9.297], [7.62, 7.162, 7.542], [9.89, 1.242, 5.001], [4.726, 0.668, 8.326], [5.875, 9.396, 10.498], [4.617, 1.071, 13.868], [8.622, 8.436, 7.539], [0.608, 0.588, 12.607], [6.965, 6.774, 8.947], [3.989, 1.828, 9.266], [5.785, 3.837, 12.672], [9.582, 4.357, 8.783], [0.354, 4.46, 6.552], [5.246, 8.909, 13.746], [4.675, 0.869, 5.067], [4.265, 4.461, 6.236], [7.9, 2.773, 13.542], [3.661, 10.243, 5.671], [2.756, 6.801, 10.144], [8.454, 5.859, 6.958], [4.618, 8.41, 10.29], [5.608, 1.663, 7.403], [8.181, 5.265, 13.225], [6.298, 7.531, 6.655], [2.169, 5.038, 20.312], [6.545, 1.541, 23.997], [7.58, 1.5, 20.22], [5.107, 1.54, 22.471], [6.148, 1.566, 18.716], [10.363, 5.036, 22.467], [6.22, 10.289, 22.184], [8.99, 5.034, 23.935], [3.694, 6.796, 21.992], [10.357, 1.54, 22.468], [7.25, 3.501, 18.666], [5.105, 8.542, 22.477], [3.692, 10.293, 21.989], [7.693, 10.289, 23.569], [8.952, 3.28, 21.984], [3.407, 6.749, 19.886], [7.695, 6.788, 23.569], [7.696, 3.285, 23.567], [1.97, 6.674, 18.374], [9.811, 5.048, 20.29], [3.734, 8.545, 23.949], [0.803, 5.058, 18.804], [4.642, 3.113, 18.3], [8.946, 6.79, 21.985], [3.593, 10.218, 19.832], [8.884, 10.388, 19.766], [1.293, 8.54, 23.996], [7.135, 6.314, 18.944], [2.443, 6.79, 23.574], [8.865, 3.101, 19.893], [6.228, 3.288, 22.176], [7.856, 8.482, 17.466], [3.176, 8.617, 15.353], [3.357, 3.27, 19.896], [0.979, 3.288, 22.176], [6.551, 5.036, 23.997], [7.398, 10.186, 16.228], [1.55, 1.9, 12.546], [0.652, 8.317, 16.436], [2.444, 3.288, 23.57], [9.93, 3.405, 18.155], [2.401, 10.075, 18.149], [0.972, 6.79, 22.183], [4.865, 8.378, 20.306], [0.97, 10.291, 22.183], [8.735, 7.037, 19.892], [2.44, 10.291, 23.573], [8.986, 8.54, 23.94], [7.856, 0.49, 18.04], [6.066, 8.28, 18.536], [3.736, 1.54, 23.945], [3.701, 3.286, 21.988], [5.749, 4.949, 18.285], [6.22, 6.791, 22.186], [1.299, 5.037, 23.996], [10.357, 8.541, 22.469], [5.112, 5.037, 22.472], [4.695, 6.759, 18.226], [1.991, 3.515, 18.332], [10.149, 8.58, 20.247], [8.942, 10.291, 21.982], [4.767, 4.979, 20.233], [4.825, 1.566, 20.358], [6.546, 8.539, 23.999], [2.386, 1.456, 19.812], [0.976, 10.173, 13.867], [1.293, 1.543, 23.998], [10.131, 1.573, 20.302], [1.033, 8.598, 18.524], [8.737, 5.666, 15.752], [3.739, 5.039, 23.941], [8.986, 1.535, 23.942], [10.369, 10.337, 18.318], [1.302, 1.429, 18.039], [7.104, 0.248, 13.865], [4.753, 6.609, 14.763], [1.154, 3.885, 12.812], [2.364, 8.525, 20.113], [6.145, 1.512, 16.537], [1.446, 8.413, 14.494], [4.062, 2.272, 11.899], [2.253, 1.714, 16.402], [7.244, 8.576, 10.74], [6.001, 4.411, 16.412], [0.916, 10.418, 11.183], [9.258, 7.611, 16.283], [4.39, 5.845, 12.65], [9.942, 6.801, 18.276], [5.239, 10.207, 18.589], [8.094, 3.369, 16.349], [5.689, 8.812, 16.307], [7.574, 8.734, 19.972], [8.653, 9.074, 15.159], [4.184, 2.681, 15.74]]}, "structure_after_r2SCAN": {"cell_angstrom": [10.5, 10.5, 29.0], "elements": "Si O O Si Si Si Si O O Si Si O Si O O O O O O Si O O Si O O O O Si O Si O Si O O O O O O Si O O O Si O Si O Si Si O Si O Si Si O O Si O O O O O O O Si O Si O O O O O O O O O Hf Hf Hf O O O Hf O Hf O Hf O Hf Hf Hf O O O Hf O O Hf Hf O O Hf Hf O O O Hf O O Hf O O Hf O O O O O Hf Hf O O Hf O O Hf O O Hf Hf O O O O O O O O O O O Hf O O O O Zr O O Zr O O Zr La O O O O Zr La O O La O O O La", "tags": "0001100000110101011101100110010111110111010011111000110111100100101010101212122222122221221121121121212111221112112121221122122221112112112111221111111111111111111111", "positions_angstrom": [[0.76, 0.581, 5.694], [4.452, 4.374, 7.86], [8.65, 3.185, 6.583], [1.772, 7.074, 11.414], [9.247, 4.578, 10.362], [4.683, 7.5, 6.393], [5.706, 1.906, 5.786], [0.191, 9.733, 6.401], [2.17, 0.05, 5.041], [8.631, 1.666, 5.994], [7.403, 6.894, 10.516], [2.425, 7.953, 12.608], [9.533, 9.768, 7.543], [10.466, 4.178, 14.268], [4.379, 6.017, 5.78], [0.523, 7.863, 10.726], [1.183, 1.844, 6.619], [9.602, 0.922, 12.706], [10.47, 4.006, 11.22], [7.442, 3.944, 12.51], [5.341, 3.475, 5.522], [5.792, 10.266, 9.106], [9.491, 5.485, 14.224], [3.704, 10.429, 7.296], [3.813, 7.754, 7.749], [5.625, 10.449, 11.646], [1.727, 5.666, 12.153], [9.352, 4.511, 7.187], [2.787, 3.875, 5.883], [4.794, 8.088, 15.088], [4.206, 8.718, 5.403], [8.466, 1.21, 13.795], [10.222, 9.805, 8.994], [10.355, 6.867, 14.186], [8.828, 1.165, 15.362], [7.939, 3.761, 10.965], [7.197, 1.58, 5.244], [6.346, 6.25, 11.482], [3.569, 3.493, 8.97], [8.873, 6.174, 10.582], [8.646, 0.603, 7.236], [3.674, 4.026, 10.464], [1.56, 3.396, 6.83], [2.054, 3.38, 8.376], [3.42, 7.997, 9.292], [3.208, 3.761, 13.442], [0.839, 9.301, 10.022], [5.672, 10.345, 13.295], [2.3, 9.18, 9.306], [7.62, 7.162, 7.542], [9.89, 1.242, 5.001], [4.726, 0.668, 8.326], [5.917, 9.361, 10.448], [4.705, 1.003, 13.821], [8.622, 8.436, 7.539], [0.684, 0.555, 12.592], [6.987, 6.752, 8.948], [3.992, 1.823, 9.261], [5.845, 3.794, 12.616], [9.582, 4.357, 8.783], [0.354, 4.46, 6.552], [5.324, 8.849, 13.7], [4.675, 0.869, 5.067], [4.265, 4.461, 6.236], [7.934, 2.714, 13.521], [3.661, 10.243, 5.671], [2.784, 6.768, 10.136], [8.454, 5.859, 6.958], [4.664, 8.364, 10.273], [5.608, 1.663, 7.403], [8.267, 5.201, 13.189], [6.298, 7.531, 6.655], [2.203, 4.902, 20.243], [6.575, 1.39, 23.917], [7.613, 1.35, 20.166], [5.137, 1.389, 22.392], [6.197, 1.448, 18.653], [10.393, 4.884, 22.387], [6.25, 10.138, 22.105], [9.02, 4.883, 23.856], [3.724, 6.644, 21.912], [10.387, 1.388, 22.388], [7.283, 3.384, 18.628], [5.135, 8.39, 22.397], [3.722, 10.142, 21.909], [7.723, 10.137, 23.489], [8.982, 3.129, 21.904], [3.452, 6.608, 19.806], [7.725, 6.637, 23.49], [7.726, 3.134, 23.487], [2.019, 6.53, 18.299], [9.852, 4.897, 20.212], [3.764, 8.394, 23.869], [0.848, 4.921, 18.734], [4.682, 2.984, 18.225], [8.975, 6.639, 21.905], [3.648, 10.08, 19.754], [8.922, 10.242, 19.683], [1.323, 8.389, 23.916], [7.184, 6.195, 18.862], [2.473, 6.639, 23.494], [8.907, 2.946, 19.82], [6.258, 3.137, 22.096], [7.945, 8.425, 17.437], [3.257, 8.557, 15.309], [3.393, 3.127, 19.823], [1.009, 3.136, 22.096], [6.581, 4.885, 23.917], [7.479, 10.093, 16.186], [1.641, 1.856, 12.527], [0.718, 8.2, 16.389], [2.474, 3.136, 23.491], [9.958, 3.258, 18.076], [2.464, 9.93, 18.089], [1.002, 6.638, 22.103], [4.911, 8.228, 20.224], [1.0, 10.14, 22.103], [8.783, 6.895, 19.82], [2.47, 10.14, 23.493], [9.016, 8.389, 23.86], [7.955, 0.445, 17.966], [6.121, 8.142, 18.472], [3.766, 1.389, 23.866], [3.731, 3.135, 21.908], [5.795, 4.824, 18.224], [6.25, 6.64, 22.106], [1.329, 4.886, 23.917], [10.387, 8.389, 22.389], [5.142, 4.886, 22.393], [4.741, 6.627, 18.147], [2.02, 3.367, 18.281], [10.192, 8.428, 20.174], [8.972, 10.139, 21.903], [4.807, 4.837, 20.159], [4.864, 1.436, 20.278], [6.576, 8.388, 23.92], [2.435, 1.309, 19.746], [1.031, 10.129, 13.848], [1.323, 1.392, 23.918], [10.172, 1.422, 20.222], [1.092, 8.463, 18.47], [8.796, 5.57, 15.708], [3.769, 4.888, 23.862], [9.016, 1.384, 23.862], [10.426, 10.186, 18.252], [1.344, 1.288, 17.98], [7.196, 0.162, 13.762], [4.823, 6.543, 14.707], [1.231, 3.849, 12.771], [2.414, 8.381, 20.053], [6.206, 1.391, 16.472], [1.514, 8.36, 14.47], [4.119, 2.228, 11.877], [2.311, 1.579, 16.359], [7.301, 8.569, 10.691], [6.058, 4.293, 16.359], [0.957, 10.398, 11.162], [9.315, 7.513, 16.238], [4.438, 5.801, 12.592], [9.982, 6.658, 18.202], [5.318, 10.074, 18.536], [8.161, 3.259, 16.314], [5.777, 8.704, 16.255], [7.618, 8.59, 19.912], [8.728, 8.982, 15.111], [4.247, 2.572, 15.698]]}, "run_times": ["melt and quench of 2 cells with the learned potential PET-MAD, 64 runs (166 atoms): 2,901 to 5,282 s each on 4 vCPUs (AMD EPYC, Intel Xeon).", "r²SCAN relaxation, 128 runs (166 atoms): 140 to 1,942 s each on 16 vCPUs (AMD EPYC, Intel Xeon).", "HSE06 single point, 4 runs (166 atoms): 425 to 568 s each on 16 vCPUs (AMD EPYC)."]}